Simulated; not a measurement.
{"formula": "Li3Mn3RhS8", "space_group": "R-3m", "property": "plasma frequency and Fermi velocity", "method": {"name": "r²SCAN", "program": "The DFT code and BoltzTraP2 26.3.1", "known_error": "In our tests on 28 metals, its plasma frequencies missed the measured ones by 13% in the median and were mostly too high, most of all in the magnets Fe and FeSn, at 1.7 and 2.6 times the measured."}, "notes": ["BoltzTraP2 interpolated the bands from 595 irreducible k-points. The sums over the Fermi surface are at 300 K, without spin–orbit coupling, averaged over magnetic domains. The plasma frequency is Drude's, unscreened. All electrons are taken to have one mean free path λ, which isn't calculated. Correlations that make electrons heavier are left out.", "These are the figures of the magnetic order that is given, and can change much with that order.", "The remaining notes are on the crystal's structure and ground state.", "Without a U, r²SCAN can turn an insulating sulfide or selenide with moments into a metal, as r²SCAN did GaV₄S₈ in our tests, though most such metals had no gap in HSE06 either.", "r²SCAN can give a metal moments that are too large, or that the real one lacks, and can choose the wrong order."], "caution": "The crystal's structure or ground state is in some doubt; see the notes after the results.", "structure": {"cell": {"a": 6.965, "c": 18.071}, "sites": [["Li", "9d", 0.5, 0, 0.5], ["Mn", "9e", 0.5, 0, 0], ["Rh", "3a", 0, 0, 0], ["S", "6c", 0, 0, 0.2585], ["S", "18h", 0.1643, 0.8357, 0.0732]], "relaxed_in": "r²SCAN", "starting_structure": "a calculated one, made by putting other elements into a structure from the Materials Project or the Crystallography Open Database and relaxing it with the learned potential PET-OMat"}, "values": {"plasma_frequency_eV": 2.0, "rms_fermi_velocity_1e5_m_per_s": 2.91, "resistivity_times_mean_free_path_1e-16_ohm_m2": 38.1, "lowest_plasma_frequency_eV": 1.4, "highest_plasma_frequency_eV": 2.24, "resistivity_times_mean_free_path_along_best_axis_1e-16_ohm_m2": 31.3, "resistivity_times_mean_free_path_along_worst_axis_1e-16_ohm_m2": 67.1, "spin_polarisation_of_current_percent": 40}, "ground_state": {"method": "r²SCAN", "program": "dft", "energy_above_hull_meV_per_atom": 33, "magnetic_order": "ferrimagnetic", "kind_of_order_is_decided_in_this_method": false}, "notes_on_the_results": {"notes": ["The plasma frequency is 2.24 eV in the ab plane and 1.40 along c, with a root mean square of 2.00.", "The resistivity times λ is 31.3 × 10⁻¹⁶ Ω m² in the ab plane and 67.1 along c, with a harmonic mean of 38.1.", "The mean plasma frequency is 1.67 eV for the majority spin and 1.10 eV for the minority spin, which add in squares. In these sums the two spins have 0.21 and 0.09 states per eV and atom, with root-mean-square velocities of 2.93 and 2.87 × 10⁵ m/s. With one relaxation time, the current's spin polarisation is 40%, in favour of the majority spin.", "The remaining notes are on the crystal's structure and ground state.", "The magnetic order is undecided, since most of the net moment is that of Mn spins, alone or in chains or layers, on which the other spins' couplings largely cancel, and no order was obtained that differs only in that these alternate.", "In its magnetic order, a distortion strains the crystal by up to 0.8% and shifts atoms by up to 0.05 Å, which is averaged out in the structure that is given."]}, "run_times": {"this_property": ["r²SCAN single point with band energies, 5 runs (15 atoms, 7×7×7 k-mesh, spin-polarised): from 25 s (bands at 320 k-points) to 99 s (bands at 595 k-points) on 16 vCPUs, summing to 5.2 min.", "BoltzTraP2, band interpolation and Boltzmann transport, 3 runs (15 atoms, 6 bands): from 2 s (86 irreducible k-points) to 4 s (595 irreducible k-points) on 4 vCPUs (AMD EPYC), summing to 9 s.", "Together these used 83 vCPU-minutes."]}}